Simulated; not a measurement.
{"formula": "ZrCoZn3", "space_group": "P2_1/m", "property": "plasma frequency and Fermi velocity", "method": {"name": "r²SCAN", "program": "The DFT code and BoltzTraP2 26.3.1", "known_error": "In our tests on 28 metals, its plasma frequencies missed the measured ones by 13% in the median and were mostly too high, most of all in the magnets Fe and FeSn, at 1.7 and 2.6 times the measured."}, "notes": ["BoltzTraP2 interpolated the bands from 2738 irreducible k-points. The sums over the Fermi surface are at 300 K, without spin–orbit coupling. The plasma frequency is Drude's, unscreened. All electrons are taken to have one mean free path λ, which isn't calculated. Correlations that make electrons heavier are left out.", "These are the figures of the magnetic order that is given, and can change much with that order.", "The remaining notes are on the crystal's structure and ground state.", "r²SCAN puts the magnetic metals Cr, Fe and Co too low in energy beside many of their compounds, so one that has been made can seem unstable, most of all where that element is among its competing phases.", "r²SCAN can give a metal moments that are too large, or that the real one lacks, and can choose the wrong order."], "caution": "The crystal's structure or ground state is in some doubt; see the notes after the results.", "values": {"plasma_frequency_eV": 2.39, "rms_fermi_velocity_1e5_m_per_s": 2.58, "resistivity_times_mean_free_path_1e-16_ohm_m2": 24.4, "lowest_plasma_frequency_eV": 2.15, "highest_plasma_frequency_eV": 2.52, "resistivity_times_mean_free_path_along_best_axis_1e-16_ohm_m2": 22.7, "resistivity_times_mean_free_path_along_worst_axis_1e-16_ohm_m2": 28.6}, "structure": {"cell": {"a": 6.182, "b": 4.032, "c": 6.215, "beta": 101.81}, "sites": [["Zr", "2e", 0.1628, 0.25, 0.2366], ["Co", "2e", 0.8182, 0.25, 0.4632], ["Zn", "2e", 0.1452, 0.25, 0.7644], ["Zn", "2e", 0.4957, 0.25, 0.6382], ["Zn", "2e", 0.6396, 0.25, 0.0579]], "relaxed_in": "r²SCAN", "starting_structure": "a calculated one from the Alexandria database"}, "ground_state": {"method": "r²SCAN", "program": "dft", "energy_above_hull_meV_per_atom": 88, "magnetic_order": "antiferromagnetic"}, "notes_on_the_results": {"notes": ["The plasma frequency is 2.52 eV along b, 2.50 at 7° from [10−1] and 2.15 at 7° from [101], with a root mean square of 2.39. On their own k-mesh, these sums have 0.50 states per eV and atom at the Fermi level.", "The resistivity times λ is 22.7 × 10⁻¹⁶ Ω m² along b, 22.8 at 10° from [10−1] and 28.6 at 10° from [101], with a harmonic mean of 24.4.", "The remaining notes are on the crystal's structure and ground state.", "In its magnetic order, a distortion strains the crystal by up to 0.4% and shifts atoms by up to 0.02 Å, which is averaged out in the structure that is given."]}, "run_times": {"this_property": ["r²SCAN single point with band energies, 12 runs (20 atoms, 288 k-points, spin-polarised): from 65 s (bands at 141 k-points) to 4.3 min (bands at 548 k-points) on 16 vCPUs, summing to 27 min.", "BoltzTraP2, band interpolation and Boltzmann transport, 4 runs (20 atoms, 16 bands): from 4 s (141 irreducible k-points) to 34 s (2,738 irreducible k-points) on 4 vCPUs (Intel Xeon), summing to 50 s.", "Together these used 7.2 vCPU-hours."]}}